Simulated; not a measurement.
{"material": "amorphous SiO₂/largely crystalline HfO₂ with an oxide layer of 75% P and 25% Li", "family": "dipole layers between amorphous silica and largely crystalline hafnia", "design": {"dopant": "Li", "codopant": "P", "share": 75}, "added_cations_1e14_per_cm2": {"Li": 1.81, "P": 5.44}, "method": "Learned potentials made this structure. NEP89 quenched the two films, and PET-MAD relaxed them, and then, with every mass set to 25 u, melted the middle of the stack at 5000 K, held it at 3200 K for 4.5 ps, cooled it to 1400 K in 9 ps and then to 100 K, and relaxed it. r²SCAN at 500 eV (PAW, Γ point, dipole correction) then relaxed it for up to 12 steps, towards 0.12 eV/Å. Atoms tagged 0 stayed where the potentials put them, and those tagged 2 moved as one body. The undoped stacks' and crystalline oxides' values were calculated beforehand in the DFT code, with the same PAW files. A threshold shift is the vacuum step of a blank, which is the same stack with a layer of HfO₂, less this stack's. In trials with P alone, no chain of bonds joined the silica to the hafnia in 3 of 16 cells. The shift of such a cell is that of two separate faces with the oxide between them, and not of a bonded gate stack.", "check_against_measurements": "This method missed its check: for six elements, differences between mean shifts were 0.32 V off, where 0.25 was allowed and predicting no change gives 0.44. That supports a large change's direction, and not its size. The other quantities are unchecked. No measured shift was compared for Li. No measured shift was compared for P.", "limits": "There is no silicon channel, gate metal or fixed charge, and the layer was put at the interface by hand. The potentials have no explicit long-range electrostatics. PET-MAD's energies favour large dipoles more than r²SCAN's do, so it probably exaggerates differences between layers. The slab's free faces can set its gap. The melt's height is fixed by an assumed volume for each oxide, which the added thickness mostly repeats.", "note": "This is one small glass. Its step scatters from glass to glass by 0.6 to 1.2 V, depending on the layer, so only the mean of many is a prediction. A state's shares are as the DFT code divides it among the atoms, and another division would give other shares.", "zero_of_the_shifts": "The blank only adds HfO₂ to HfO₂, which should shift nothing, yet its vacuum step lies 0.26 ± 0.05 V from that of the stack with no layer, for an unknown cause. So the zero of these shifts is unsure by about that much, and those from the blank were mostly more negative than the measured ones.", "threshold_shift_of_all_cells_V": {"mean": -0.681, "standard_error": 0.123, "cells": 127, "mean_from_the_stack_with_no_layer": -0.417}, "r2SCAN": {"vacuum_step_hafnia_less_silica_eV": -1.772, "slab_gap_eV": 3.848, "highest_filled_state_shares": {"O": 0.95, "Si": 0.05, "Hf": 0.0, "P": 0.0, "Li": 0.0}, "lowest_empty_state_shares": {"O": 0.38, "Si": 0.0, "Hf": 0.62, "P": 0.0, "Li": 0.0}, "threshold_shift_V": 0.506, "largest_force_left_eV_per_angstrom": 0.093, "dopants": {"Li": {"effective_coordination_number": 2.84, "oxygen_bond_angstrom": 1.973, "share_of_its_oxygens_on_Si": 0.33, "share_of_its_oxygens_on_Hf": 0.67}, "P": {"effective_coordination_number": 3.91, "oxygen_bond_angstrom": 1.537, "share_of_its_oxygens_on_Si": 0.42, "share_of_its_oxygens_on_Hf": 0.5}}, "Si_O_Si_bridges": 43, "oxygens_on_one_Si": 11, "O_O_bonds": 0}, "structure_from_the_learned_potentials": {"cell_angstrom": [10.5, 10.5, 30.0], "elements": "O O Si O O O O O O Si Si O Si Si Si O O O Si O O O Si O O O Si Si O O Si O O O Si O Si O O Si O O O O O Si O Si O Si Si O O Si Si Si O O O O O Si O O O O Si Si O O O O Hf O O Hf Hf O O Hf O O O Hf O O O O O O O O O Hf O O O Hf Hf O O Hf O Hf O O Hf O Hf O Hf O O O Hf O Hf Hf O O O O O Hf Hf O Hf Hf Hf Hf O O O O O O Hf O O O O Hf O O P P O P Li Li O O O P O P O O O O O O O O O O P O", "tags": "011110111000001011111011111000010110111000100010011000110110111011010101211221211111222112112222112221111222212121111222221121121111112211222222111111111111111111111111", "positions_angstrom": [[4.499, 5.243, 8.261], [2.06, 2.492, 9.799], [5.88, 5.005, 12.406], [6.583, 8.768, 13.657], [5.521, 8.4, 16.942], [5.368, 9.921, 8.091], [6.977, 6.11, 12.984], [9.536, 0.529, 10.266], [0.31, 7.029, 9.544], [0.792, 3.009, 8.912], [7.914, 2.068, 6.637], [8.447, 5.785, 8.771], [2.76, 0.124, 5.897], [0.438, 2.083, 6.127], [9.135, 6.958, 9.565], [2.792, 8.955, 5.483], [4.522, 5.312, 13.285], [8.645, 8.506, 9.423], [3.996, 5.203, 14.806], [8.978, 7.626, 14.012], [10.49, 8.793, 11.284], [0.823, 3.657, 5.742], [3.885, 8.596, 11.022], [6.164, 1.005, 10.082], [7.964, 9.587, 11.725], [7.809, 2.394, 11.21], [1.162, 2.107, 13.064], [3.788, 9.513, 8.284], [1.086, 4.467, 8.193], [6.609, 2.054, 5.632], [2.963, 7.455, 6.314], [3.92, 7.119, 10.349], [4.731, 3.863, 6.007], [6.199, 3.431, 12.679], [4.341, 5.611, 9.894], [4.02, 1.155, 5.478], [3.094, 3.102, 10.9], [2.936, 8.881, 12.327], [5.398, 8.968, 11.424], [8.201, 5.135, 7.314], [9.337, 1.757, 5.884], [6.716, 5.608, 6.745], [10.252, 2.119, 12.277], [8.079, 3.522, 7.341], [2.84, 0.066, 7.516], [6.01, 0.874, 8.507], [5.687, 5.294, 10.805], [5.057, 2.26, 6.165], [9.622, 5.495, 6.543], [9.331, 2.029, 10.921], [6.162, 2.039, 11.467], [3.342, 8.028, 7.791], [1.396, 0.926, 5.437], [5.08, 5.308, 6.732], [2.071, 9.53, 13.511], [7.338, 7.371, 13.925], [7.493, 1.018, 7.828], [1.628, 0.555, 13.257], [4.576, 2.503, 11.049], [1.676, 6.366, 6.331], [3.188, 4.657, 10.47], [6.474, 9.737, 12.338], [9.967, 3.064, 9.832], [4.261, 6.503, 5.934], [3.396, 9.599, 9.856], [9.249, 6.64, 11.206], [0.707, 5.04, 6.681], [9.129, 9.529, 10.637], [0.707, 1.94, 7.709], [2.337, 2.919, 12.331], [5.08, 1.998, 7.778], [6.109, 0.798, 12.621], [9.068, 4.721, 23.024], [4.266, 8.0, 19.646], [7.135, 7.195, 19.65], [3.817, 2.134, 24.13], [7.317, 2.135, 24.132], [8.3, 9.467, 17.769], [5.566, 6.083, 24.505], [2.598, 9.025, 19.404], [2.107, 10.348, 20.908], [6.845, 2.998, 16.371], [9.15, 5.022, 20.928], [8.337, 8.724, 19.57], [0.313, 8.857, 22.748], [9.069, 3.279, 24.554], [3.816, 8.856, 22.745], [3.693, 5.249, 18.599], [6.8, 1.495, 18.338], [3.82, 6.135, 22.546], [6.911, 4.107, 18.915], [9.916, 7.573, 19.518], [7.311, 8.855, 22.747], [9.061, 9.969, 23.031], [7.314, 6.137, 22.546], [9.062, 0.835, 24.504], [2.148, 4.874, 20.812], [0.348, 6.092, 20.36], [5.564, 9.973, 23.034], [7.321, 3.606, 22.738], [2.066, 3.276, 24.548], [0.213, 0.992, 20.393], [0.376, 10.317, 18.78], [5.349, 4.001, 17.74], [4.068, 0.051, 19.194], [0.317, 6.137, 22.545], [5.569, 4.723, 23.023], [5.565, 0.838, 24.511], [0.313, 7.38, 24.134], [1.75, 2.309, 19.968], [3.815, 7.381, 24.134], [5.898, 5.971, 17.399], [9.06, 8.525, 24.559], [5.408, 5.11, 20.962], [9.963, 10.265, 16.96], [1.96, 7.411, 20.408], [7.278, 5.414, 20.304], [0.315, 2.133, 24.128], [2.064, 6.081, 24.501], [3.819, 3.605, 22.736], [2.065, 0.834, 24.501], [0.312, 0.886, 22.545], [9.135, 2.133, 20.163], [7.351, 1.277, 20.424], [7.311, 7.38, 24.135], [5.581, 2.008, 20.858], [2.155, 3.92, 18.742], [2.064, 9.968, 23.029], [5.661, 10.15, 17.9], [3.768, 6.247, 20.38], [6.633, 0.501, 16.204], [8.901, 1.529, 16.851], [6.599, 9.984, 19.811], [9.022, 10.149, 20.925], [3.822, 0.886, 22.547], [2.064, 8.524, 24.557], [3.724, 1.558, 20.386], [9.43, 10.014, 14.873], [7.312, 0.886, 22.548], [0.317, 3.606, 22.734], [5.562, 8.528, 24.563], [2.068, 4.72, 23.023], [9.065, 6.083, 24.503], [5.567, 3.281, 24.549], [0.26, 7.22, 11.149], [2.731, 10.032, 16.33], [0.06, 4.919, 15.689], [1.263, 4.088, 15.473], [5.906, 2.828, 14.592], [10.419, 6.207, 17.042], [1.877, 3.492, 16.757], [2.546, 8.888, 17.356], [0.747, 8.596, 13.846], [7.375, 1.665, 16.872], [1.416, 0.311, 16.272], [5.659, 7.014, 16.361], [6.925, 6.97, 15.455], [4.024, 2.782, 18.731], [4.688, 4.082, 15.709], [0.622, 5.184, 18.616], [1.288, 6.631, 11.976], [0.999, 2.869, 14.515], [2.381, 4.993, 14.795], [4.4, 6.689, 15.493], [10.301, 8.175, 16.163], [2.96, 9.428, 14.889], [9.969, 8.603, 14.724], [4.0, 0.297, 16.661]]}, "structure_after_r2SCAN": {"cell_angstrom": [10.5, 10.5, 30.0], "elements": "O O Si O O O O O O Si Si O Si Si Si O O O Si O O O Si O O O Si Si O O Si O O O Si O Si O O Si O O O O O Si O Si O Si Si O O Si Si Si O O O O O Si O O O O Si Si O O O O Hf O O Hf Hf O O Hf O O O Hf O O O O O O O O O Hf O O O Hf Hf O O Hf O Hf O O Hf O Hf O Hf O O O Hf O Hf Hf O O O O O Hf Hf O Hf Hf Hf Hf O O O O O O Hf O O O O Hf O O P P O P Li Li O O O P O P O O O O O O O O O O P O", "tags": "011110111000001011111011111000010110111000100010011000110110111011010101211221211111222112112222112221111222212121111222221121121111112211222222111111111111111111111111", "positions_angstrom": [[4.499, 5.243, 8.261], [2.066, 2.47, 9.769], [5.89, 4.92, 12.322], [6.642, 8.682, 13.606], [5.463, 8.2, 16.845], [5.368, 9.921, 8.091], [6.984, 6.023, 12.874], [9.522, 0.523, 10.141], [0.312, 7.058, 9.42], [0.792, 3.009, 8.912], [7.914, 2.068, 6.637], [8.447, 5.785, 8.771], [2.76, 0.124, 5.897], [0.438, 2.083, 6.127], [9.141, 6.979, 9.509], [2.792, 8.955, 5.483], [4.512, 5.212, 13.166], [8.623, 8.512, 9.358], [3.964, 5.038, 14.67], [8.981, 7.436, 13.933], [10.545, 8.816, 11.165], [0.823, 3.657, 5.742], [3.934, 8.547, 10.986], [6.151, 0.962, 10.078], [8.021, 9.563, 11.685], [7.808, 2.353, 11.155], [1.147, 1.959, 12.989], [3.788, 9.513, 8.284], [1.086, 4.467, 8.193], [6.609, 2.054, 5.632], [2.963, 7.455, 6.314], [3.965, 7.076, 10.321], [4.731, 3.863, 6.007], [6.222, 3.361, 12.634], [4.345, 5.563, 9.879], [4.02, 1.155, 5.478], [3.1, 3.045, 10.885], [2.976, 8.782, 12.278], [5.448, 8.919, 11.385], [8.201, 5.135, 7.314], [9.337, 1.757, 5.884], [6.716, 5.608, 6.745], [10.241, 1.986, 12.208], [8.079, 3.522, 7.341], [2.84, 0.066, 7.516], [6.01, 0.874, 8.507], [5.711, 5.207, 10.73], [5.057, 2.26, 6.165], [9.622, 5.495, 6.543], [9.324, 1.992, 10.856], [6.172, 1.981, 11.452], [3.342, 8.028, 7.791], [1.396, 0.926, 5.437], [5.08, 5.308, 6.732], [2.055, 9.385, 13.429], [7.339, 7.254, 13.843], [7.493, 1.018, 7.828], [1.604, 0.409, 13.195], [4.576, 2.445, 11.052], [1.676, 6.366, 6.331], [3.204, 4.608, 10.482], [6.53, 9.68, 12.303], [9.968, 3.074, 9.825], [4.261, 6.503, 5.934], [3.416, 9.575, 9.857], [9.309, 6.671, 11.142], [0.707, 5.04, 6.681], [9.15, 9.529, 10.554], [0.707, 1.94, 7.709], [2.329, 2.796, 12.3], [5.08, 1.998, 7.778], [6.153, 0.734, 12.604], [8.998, 4.518, 22.883], [4.21, 7.78, 19.543], [7.092, 6.968, 19.504], [3.747, 1.932, 23.988], [7.247, 1.933, 23.99], [8.263, 9.249, 17.631], [5.496, 5.881, 24.363], [2.546, 8.804, 19.294], [2.04, 10.131, 20.779], [6.819, 2.81, 16.25], [9.088, 4.822, 20.789], [8.277, 8.506, 19.427], [0.243, 8.655, 22.607], [8.999, 3.076, 24.412], [3.746, 8.654, 22.604], [3.642, 5.026, 18.474], [6.759, 1.284, 18.196], [3.75, 5.933, 22.405], [6.814, 3.877, 18.802], [9.888, 7.402, 19.388], [7.241, 8.653, 22.605], [8.991, 9.767, 22.89], [7.244, 5.934, 22.405], [8.992, 0.633, 24.363], [2.078, 4.658, 20.676], [0.28, 5.892, 20.215], [5.494, 9.771, 22.893], [7.251, 3.404, 22.597], [1.996, 3.074, 24.406], [0.154, 0.784, 20.26], [0.326, 10.119, 18.648], [5.284, 3.793, 17.594], [4.02, -0.176, 19.083], [0.247, 5.935, 22.403], [5.499, 4.521, 22.882], [5.495, 0.636, 24.369], [0.243, 7.178, 23.993], [1.683, 2.094, 19.834], [3.745, 7.179, 23.993], [5.841, 5.761, 17.276], [8.99, 8.322, 24.417], [5.35, 4.915, 20.833], [9.917, 10.082, 16.838], [1.903, 7.191, 20.29], [7.217, 5.197, 20.165], [0.245, 1.931, 23.987], [1.994, 5.879, 24.359], [3.749, 3.403, 22.595], [1.995, 0.632, 24.36], [0.242, 0.684, 22.404], [9.076, 1.914, 20.0], [7.294, 1.056, 20.28], [7.241, 7.178, 23.994], [5.523, 1.781, 20.709], [2.093, 3.714, 18.621], [1.994, 9.766, 22.888], [5.607, 9.971, 17.754], [3.706, 6.029, 20.248], [6.598, 0.31, 16.055], [8.859, 1.336, 16.723], [6.542, 9.766, 19.664], [8.955, 9.939, 20.785], [3.752, 0.684, 22.406], [1.994, 8.322, 24.416], [3.663, 1.343, 20.238], [9.409, 9.829, 14.754], [7.242, 0.684, 22.406], [0.247, 3.404, 22.593], [5.492, 8.325, 24.422], [1.998, 4.518, 22.882], [8.995, 5.881, 24.361], [5.497, 3.078, 24.408], [0.317, 7.24, 11.023], [2.693, 9.845, 16.234], [0.051, 4.783, 15.562], [1.238, 3.929, 15.353], [5.937, 2.733, 14.481], [10.402, 6.048, 16.912], [1.864, 3.338, 16.631], [2.527, 8.69, 17.249], [0.74, 8.428, 13.737], [7.335, 1.468, 16.732], [1.38, 0.118, 16.172], [5.606, 6.82, 16.251], [6.869, 6.799, 15.345], [3.968, 2.565, 18.598], [4.669, 3.902, 15.547], [0.586, 5.006, 18.473], [1.364, 6.632, 11.807], [0.945, 2.695, 14.441], [2.357, 4.801, 14.64], [4.338, 6.51, 15.396], [10.304, 7.997, 16.054], [2.938, 9.244, 14.806], [9.968, 8.427, 14.618], [3.952, 0.129, 16.563]]}, "run_times": ["melt and quench of 2 cells with the learned potential PET-MAD, 64 runs (168 atoms): 2,181 to 4,657 s each on 4 vCPUs (AMD EPYC, Intel Xeon).", "r²SCAN relaxation, 128 runs (168 atoms): 106 to 568 s each on 16 vCPUs (AMD EPYC, Intel Xeon).", "HSE06 single point, 4 runs (168 atoms): 390 to 736 s each on 16 vCPUs (AMD EPYC, Intel Xeon)."]}